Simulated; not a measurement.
{"series": "Hf0.5Zr0.5O2 with n Ca on cation sites and n anion vacancies, in a cell of 32 formula units, as a (001) film at 0% strain", "what_changes": "the number n", "about": "These values are gathered from the members' own records, and the series may have further members that aren't given here. A pair of members is compared in the methods that have both. The methods disagree on it if two put it in opposite orders, each by more than any stated margin, and it's otherwise too close to tell if one is within that margin. Signs are counted likewise. A percentage is null where the mean size is within the margin. Agreement between methods doesn't show that they're right.", "quantities": [{"quantity": "the monoclinic (P2₁/c) phase's energy over that of the polar phase in the film's named orientation, in meV per formula unit", "methods_and_checks": ["DFT, from structures that the learned potential PET-MAD proposed. Each semilocal functional has its own relaxations, and any other method is a single point on those of r²SCAN+rVV10. A film is a bulk cell, strained from its own composition's stress-free polar phase. This phase takes its lowest orientation on that plane in r²SCAN+rVV10, while the polar one that it's set against isn't turned. The other methods mostly keep that orientation, which needn't be their lowest. The nearest checks against measurements follow, for r²SCAN+rVV10. The tetragonal phase's energy over the monoclinic's at 0 K, against the heats of that change in hot HfO2 and ZrO2: 28% too high on 2 values (mark 30%); the change is 98% off. This missed our marks. Whether the dopants with which one lab found a high remanent polarisation (Y, La, Sr, Ba, Nd, Sm and Er) favour polar over monoclinic HfO2, at 6.25%, more than those with a low one (Al, Ga, In, Mg, Co and Ni): 42 of 42 pairs go the right way. This met our marks. The order within either group wasn't tested. Which way HfO2's phases move with more Y, Sr, Ba, Mg or Ce, against experiment: 5 of 6 go the right way. This met our marks. The wrong one is Mg's."], "members": [{"member": "n = 0 (Hf16Zr16O64)", "r²SCAN+rVV10": -34.3, "r²SCAN": -48.2, "PBEsol": -50.7, "LDA": -39.8, "HSE06": -55.8}, {"member": "n = 1 (Zr16Hf15CaO63)", "r²SCAN+rVV10": -26.5, "r²SCAN": -40.3, "PBEsol": -42.6, "LDA": -31.4, "HSE06": -48.9}, {"member": "n = 2 (Hf15Zr15Ca2O62)", "r²SCAN": -33.1, "PBEsol": -35.3, "LDA": -24.0, "HSE06": -42.0}]}, {"quantity": "the tetragonal (P4₂/nmc) phase's energy over that of the polar phase in the film's named orientation, in meV per formula unit", "methods_and_checks": ["DFT, from structures that the learned potential PET-MAD proposed. Each semilocal functional has its own relaxations, and any other method is a single point on those of r²SCAN+rVV10. A film is a bulk cell, strained from its own composition's stress-free polar phase. This phase takes its lowest orientation on that plane in r²SCAN+rVV10, while the polar one that it's set against isn't turned. The other methods mostly keep that orientation, which needn't be their lowest. The nearest checks against measurements follow, for r²SCAN+rVV10. The tetragonal phase's energy over the monoclinic's at 0 K, against the heats of that change in hot HfO2 and ZrO2: 28% too high on 2 values (mark 30%); the change is 98% off. This missed our marks. Whether the dopants with which one lab found a high remanent polarisation (Y, La, Sr, Ba, Nd, Sm and Er) favour polar over monoclinic HfO2, at 6.25%, more than those with a low one (Al, Ga, In, Mg, Co and Ni): 42 of 42 pairs go the right way. This met our marks. The order within either group wasn't tested. Which way HfO2's phases move with more Y, Sr, Ba, Mg or Ce, against experiment: 5 of 6 go the right way. This met our marks. The wrong one is Mg's."], "members": [{"member": "n = 0 (Hf16Zr16O64)", "r²SCAN+rVV10": 58.8, "r²SCAN": 60.0, "PBEsol": 56.3, "LDA": 49.5, "HSE06": 58.5}, {"member": "n = 1 (Zr16Hf15CaO63)", "r²SCAN+rVV10": 42.2, "r²SCAN": 44.6, "PBEsol": 41.0, "LDA": 31.9, "HSE06": 43.5}, {"member": "n = 2 (Hf15Zr15Ca2O62)", "note": "Its own record lists a doubt. The cell that is listed as tetragonal is so only on average. It has distorted with the cell's own period, and only 44% of the Hf and Zr that could have eight bonds keep them. An undistorted tetragonal phase would lie higher.", "r²SCAN": -2.0, "PBEsol": -4.6, "LDA": -13.5, "HSE06": -4.5}]}, {"quantity": "the best-oriented polar phase's energy over that of the polar phase in the film's named orientation, in meV per formula unit", "methods_and_checks": ["DFT, from structures that the learned potential PET-MAD proposed. Each semilocal functional has its own relaxations, and any other method is a single point on those of r²SCAN+rVV10. A film is a bulk cell, strained from its own composition's stress-free polar phase. This phase takes its lowest orientation on that plane in r²SCAN+rVV10, while the polar one that it's set against isn't turned. The other methods mostly keep that orientation, which needn't be their lowest. The nearest checks against measurements follow, for r²SCAN+rVV10. The tetragonal phase's energy over the monoclinic's at 0 K, against the heats of that change in hot HfO2 and ZrO2: 28% too high on 2 values (mark 30%); the change is 98% off. This missed our marks. Whether the dopants with which one lab found a high remanent polarisation (Y, La, Sr, Ba, Nd, Sm and Er) favour polar over monoclinic HfO2, at 6.25%, more than those with a low one (Al, Ga, In, Mg, Co and Ni): 42 of 42 pairs go the right way. This met our marks. The order within either group wasn't tested. Which way HfO2's phases move with more Y, Sr, Ba, Mg or Ce, against experiment: 5 of 6 go the right way. This met our marks. The wrong one is Mg's."], "members": [{"member": "n = 0 (Hf16Zr16O64)", "r²SCAN+rVV10": 0.0, "r²SCAN": 0.0, "PBEsol": 0.0, "LDA": 0.0, "HSE06": 0.0}, {"member": "n = 1 (Zr16Hf15CaO63)", "r²SCAN+rVV10": 0.0, "r²SCAN": 0.0, "PBEsol": 0.0, "LDA": 0.0, "HSE06": 0.0}, {"member": "n = 2 (Hf15Zr15Ca2O62)", "r²SCAN+rVV10": 0.0, "r²SCAN": 0.0, "PBEsol": 0.0, "LDA": 0.0, "HSE06": 0.0}], "agreement": {"margin": 2.0, "all methods": {"on_each_member's_sign": {"agree": 0, "disagree": 0, "too_close_to_tell": 3}, "on_each_pair's_order": {"agree": 0, "disagree": 0, "too_close_to_tell": 3}}, "r²SCAN against r²SCAN+rVV10": {"on_each_member's_sign": {"agree": 0, "disagree": 0, "too_close_to_tell": 3}, "on_each_pair's_order": {"agree": 0, "disagree": 0, "too_close_to_tell": 3}, "mean_difference": 0.0, "mean_absolute_difference_as_percent_of_the_mean_size": null, "mean_absolute_difference_in_changes_between_members_as_percent_of_their_mean_size": null}, "PBEsol against r²SCAN+rVV10": {"on_each_member's_sign": {"agree": 0, "disagree": 0, "too_close_to_tell": 3}, "on_each_pair's_order": {"agree": 0, "disagree": 0, "too_close_to_tell": 3}, "mean_difference": 0.0, "mean_absolute_difference_as_percent_of_the_mean_size": null, "mean_absolute_difference_in_changes_between_members_as_percent_of_their_mean_size": null}, "LDA against r²SCAN+rVV10": {"on_each_member's_sign": {"agree": 0, "disagree": 0, "too_close_to_tell": 3}, "on_each_pair's_order": {"agree": 0, "disagree": 0, "too_close_to_tell": 3}, "mean_difference": 0.0, "mean_absolute_difference_as_percent_of_the_mean_size": null, "mean_absolute_difference_in_changes_between_members_as_percent_of_their_mean_size": null}, "HSE06 against r²SCAN+rVV10": {"on_each_member's_sign": {"agree": 0, "disagree": 0, "too_close_to_tell": 3}, "on_each_pair's_order": {"agree": 0, "disagree": 0, "too_close_to_tell": 3}, "mean_difference": 0.0, "mean_absolute_difference_as_percent_of_the_mean_size": null, "mean_absolute_difference_in_changes_between_members_as_percent_of_their_mean_size": null}}}, {"quantity": "the polar phase's gap, in eV", "methods_and_checks": ["DFT, from structures that the learned potential PET-MAD proposed. Each semilocal functional has its own relaxations, and any other method is a single point on those of r²SCAN+rVV10. A film is a bulk cell, strained from its own composition's stress-free polar phase. The gap counts a defect's level. The nearest checks against measurements follow. The HSE06 gap, against a film of Hf0.5Zr0.5O2: 6% too high on 1 value (mark 10%). This met our marks."], "members": [{"member": "n = 0 (Hf16Zr16O64)", "r²SCAN+rVV10": 4.58, "r²SCAN": 4.58, "PBEsol": 4.03, "LDA": 4.06, "HSE06": 5.72}, {"member": "n = 1 (Zr16Hf15CaO63)", "r²SCAN+rVV10": 3.96, "r²SCAN": 4.03, "PBEsol": 3.56, "LDA": 3.53, "HSE06": 5.11}, {"member": "n = 2 (Hf15Zr15Ca2O62)", "r²SCAN+rVV10": 3.95, "r²SCAN": 4.03, "PBEsol": 3.55, "LDA": 3.52, "HSE06": 5.09}], "agreement": {"margin": 0.03, "all methods": {"on_each_member's_sign": {"agree": 3, "disagree": 0}, "on_each_pair's_order": {"agree": 2, "disagree": 0, "too_close_to_tell": 1}}, "r²SCAN against r²SCAN+rVV10": {"on_each_member's_sign": {"agree": 3, "disagree": 0}, "on_each_pair's_order": {"agree": 2, "disagree": 0, "too_close_to_tell": 1}, "mean_difference": 0.05, "mean_absolute_difference_as_percent_of_the_mean_size": 1.2, "mean_absolute_difference_in_changes_between_members_as_percent_of_their_mean_size": 12.7}, "PBEsol against r²SCAN+rVV10": {"on_each_member's_sign": {"agree": 3, "disagree": 0}, "on_each_pair's_order": {"agree": 2, "disagree": 0, "too_close_to_tell": 1}, "mean_difference": -0.45, "mean_absolute_difference_as_percent_of_the_mean_size": 10.8, "mean_absolute_difference_in_changes_between_members_as_percent_of_their_mean_size": 23.8}, "LDA against r²SCAN+rVV10": {"on_each_member's_sign": {"agree": 3, "disagree": 0}, "on_each_pair's_order": {"agree": 2, "disagree": 0, "too_close_to_tell": 1}, "mean_difference": -0.46, "mean_absolute_difference_as_percent_of_the_mean_size": 11.0, "mean_absolute_difference_in_changes_between_members_as_percent_of_their_mean_size": 14.3}, "HSE06 against r²SCAN+rVV10": {"on_each_member's_sign": {"agree": 3, "disagree": 0}, "on_each_pair's_order": {"agree": 2, "disagree": 0, "too_close_to_tell": 1}, "mean_difference": 1.14, "mean_absolute_difference_as_percent_of_the_mean_size": 27.5, "mean_absolute_difference_in_changes_between_members_as_percent_of_their_mean_size": 1.6}}}, {"quantity": "the barrier to uniform reversal by the tetragonal structure, in meV per formula unit", "methods_and_checks": ["DFT, from structures that the learned potential PET-MAD proposed. Each semilocal functional has its own relaxations, and any other method is a single point on those of r²SCAN+rVV10. A film is a bulk cell, strained from its own composition's stress-free polar phase. A barrier is its top over the starting state, so it leaves out the larger climb from any lower structure on the way. Barriers have no measured values. The nearest checks against measurements follow, for r²SCAN+rVV10. The steepest slope of a uniform reversal's energy against its polarisation, on the route where it's least, against the coercive fields along c of (111) HfO2 films with Ce, Y or Zr: 7.7 times as large on 5 values (mark 50%). This missed our marks. Films switch by nuclei and moving walls."], "members": [{"member": "n = 0 (Hf16Zr16O64)", "r²SCAN+rVV10": 64.5, "r²SCAN": 63.1, "PBEsol": 61.8, "LDA": 60.5, "HSE06": 61.9}, {"member": "n = 1 (Zr16Hf15CaO63)", "r²SCAN+rVV10": 49.6, "r²SCAN": 49.7, "PBEsol": 48.0, "LDA": 45.3, "HSE06": 47.5}, {"member": "n = 2 (Hf15Zr15Ca2O62)", "note": "Its own record lists a doubt. In LDA, the reversed state of the route by the tetragonal structure relaxed to a structure nearer to the tetragonal phase.", "r²SCAN+rVV10": 43.3, "r²SCAN": 44.6, "PBEsol": 42.8, "HSE06": 41.4}], "agreement": {"margin": 2.0, "all methods": {"on_each_member's_sign": {"agree": 3, "disagree": 0}, "on_each_pair's_order": {"agree": 3, "disagree": 0}}, "r²SCAN against r²SCAN+rVV10": {"on_each_member's_sign": {"agree": 3, "disagree": 0}, "on_each_pair's_order": {"agree": 3, "disagree": 0}, "mean_difference": 0.0, "mean_absolute_difference_as_percent_of_the_mean_size": 1.8, "mean_absolute_difference_in_changes_between_members_as_percent_of_their_mean_size": 12.7}, "PBEsol against r²SCAN+rVV10": {"on_each_member's_sign": {"agree": 3, "disagree": 0}, "on_each_pair's_order": {"agree": 3, "disagree": 0}, "mean_difference": -1.6, "mean_absolute_difference_as_percent_of_the_mean_size": 3.0, "mean_absolute_difference_in_changes_between_members_as_percent_of_their_mean_size": 10.4}, "HSE06 against r²SCAN+rVV10": {"on_each_member's_sign": {"agree": 3, "disagree": 0}, "on_each_pair's_order": {"agree": 3, "disagree": 0}, "mean_difference": -2.2, "mean_absolute_difference_as_percent_of_the_mean_size": 4.2, "mean_absolute_difference_in_changes_between_members_as_percent_of_their_mean_size": 3.3}, "LDA against r²SCAN+rVV10": {"on_each_member's_sign": {"agree": 2, "disagree": 0}, "on_each_pair's_order": {"agree": 1, "disagree": 0}, "mean_difference": -4.15, "mean_absolute_difference_as_percent_of_the_mean_size": 7.3, "mean_absolute_difference_in_changes_between_members_as_percent_of_their_mean_size": 2.0}}}, {"quantity": "the barrier to uniform reversal across the cation planes, in meV per formula unit", "methods_and_checks": ["DFT, from structures that the learned potential PET-MAD proposed. Each semilocal functional has its own relaxations, and any other method is a single point on those of r²SCAN+rVV10. A film is a bulk cell, strained from its own composition's stress-free polar phase. A barrier is its top over the starting state, so it leaves out the larger climb from any lower structure on the way. Barriers have no measured values. The nearest checks against measurements follow, for r²SCAN+rVV10. The steepest slope of a uniform reversal's energy against its polarisation, on the route where it's least, against the coercive fields along c of (111) HfO2 films with Ce, Y or Zr: 7.7 times as large on 5 values (mark 50%). This missed our marks. Films switch by nuclei and moving walls."], "members": [{"member": "n = 0 (Hf16Zr16O64)", "r²SCAN+rVV10": 150.5, "r²SCAN": 164.5, "PBEsol": 154.6, "LDA": 150.6, "HSE06": 183.8}, {"member": "n = 1 (Zr16Hf15CaO63)", "r²SCAN+rVV10": 152.3, "r²SCAN": 164.2, "PBEsol": 154.6, "LDA": 152.2, "HSE06": 181.4}, {"member": "n = 2 (Hf15Zr15Ca2O62)", "r²SCAN+rVV10": 144.5, "r²SCAN": 153.5, "PBEsol": 144.6, "LDA": 143.8, "HSE06": 168.3}], "agreement": {"margin": 2.0, "all methods": {"on_each_member's_sign": {"agree": 3, "disagree": 0}, "on_each_pair's_order": {"agree": 2, "disagree": 0, "too_close_to_tell": 1}}, "r²SCAN against r²SCAN+rVV10": {"on_each_member's_sign": {"agree": 3, "disagree": 0}, "on_each_pair's_order": {"agree": 2, "disagree": 0, "too_close_to_tell": 1}, "mean_difference": 11.6, "mean_absolute_difference_as_percent_of_the_mean_size": 7.8, "mean_absolute_difference_in_changes_between_members_as_percent_of_their_mean_size": 64.1}, "PBEsol against r²SCAN+rVV10": {"on_each_member's_sign": {"agree": 3, "disagree": 0}, "on_each_pair's_order": {"agree": 2, "disagree": 0, "too_close_to_tell": 1}, "mean_difference": 2.17, "mean_absolute_difference_as_percent_of_the_mean_size": 1.5, "mean_absolute_difference_in_changes_between_members_as_percent_of_their_mean_size": 51.3}, "LDA against r²SCAN+rVV10": {"on_each_member's_sign": {"agree": 3, "disagree": 0}, "on_each_pair's_order": {"agree": 2, "disagree": 0, "too_close_to_tell": 1}, "mean_difference": -0.233, "mean_absolute_difference_as_percent_of_the_mean_size": 0.2, "mean_absolute_difference_in_changes_between_members_as_percent_of_their_mean_size": 10.3}, "HSE06 against r²SCAN+rVV10": {"on_each_member's_sign": {"agree": 3, "disagree": 0}, "on_each_pair's_order": {"agree": 2, "disagree": 0, "too_close_to_tell": 1}, "mean_difference": 28.7, "mean_absolute_difference_as_percent_of_the_mean_size": 19.3, "mean_absolute_difference_in_changes_between_members_as_percent_of_their_mean_size": 121.8}}}, {"quantity": "the barrier on the lowest free path found, in meV per formula unit", "methods_and_checks": ["DFT, from structures that the learned potential PET-MAD proposed. Each semilocal functional has its own relaxations, and any other method is a single point on those of r²SCAN+rVV10. A film is a bulk cell, strained from its own composition's stress-free polar phase. A barrier is its top over the starting state, so it leaves out the larger climb from any lower structure on the way. On a free path the rows of atoms needn't reverse in step, so its barrier depends on the cell's size. The main method is r²SCAN+rVV10. The other methods have only the saddle that is highest in the main one. Barriers have no measured values. The nearest checks against measurements follow, for r²SCAN+rVV10. The steepest slope of a uniform reversal's energy against its polarisation, on the route where it's least, against the coercive fields along c of (111) HfO2 films with Ce, Y or Zr: 7.7 times as large on 5 values (mark 50%). This missed our marks. Films switch by nuclei and moving walls."], "members": [{"member": "n = 0 (Hf16Zr16O64)", "r²SCAN+rVV10": 35.5, "r²SCAN": 36.3, "PBEsol": 32.4, "LDA": 34.7, "HSE06": 38.9}, {"member": "n = 1 (Zr16Hf15CaO63)", "r²SCAN+rVV10": 37.3, "r²SCAN": 36.8, "PBEsol": 33.4, "LDA": 36.3, "HSE06": 38.5}, {"member": "n = 2 (Hf15Zr15Ca2O62)", "note": "Its own record lists a doubt. In PET-MAD the free path passes through a structure 32 meV per formula unit below both polar states. The barrier that is given counts from the start, and the climb out of that structure is larger.", "r²SCAN+rVV10": 31.2, "r²SCAN": 30.5, "PBEsol": 28.2, "LDA": 30.8, "HSE06": 32.1}], "agreement": {"margin": 2.0, "all methods": {"on_each_member's_sign": {"agree": 3, "disagree": 0}, "on_each_pair's_order": {"agree": 2, "disagree": 0, "too_close_to_tell": 1}}, "r²SCAN against r²SCAN+rVV10": {"on_each_member's_sign": {"agree": 3, "disagree": 0}, "on_each_pair's_order": {"agree": 2, "disagree": 0, "too_close_to_tell": 1}, "mean_difference": -0.133, "mean_absolute_difference_as_percent_of_the_mean_size": 1.9, "mean_absolute_difference_in_changes_between_members_as_percent_of_their_mean_size": 24.6}, "PBEsol against r²SCAN+rVV10": {"on_each_member's_sign": {"agree": 3, "disagree": 0}, "on_each_pair's_order": {"agree": 2, "disagree": 0, "too_close_to_tell": 1}, "mean_difference": -3.33, "mean_absolute_difference_as_percent_of_the_mean_size": 9.6, "mean_absolute_difference_in_changes_between_members_as_percent_of_their_mean_size": 14.8}, "LDA against r²SCAN+rVV10": {"on_each_member's_sign": {"agree": 3, "disagree": 0}, "on_each_pair's_order": {"agree": 2, "disagree": 0, "too_close_to_tell": 1}, "mean_difference": -0.733, "mean_absolute_difference_as_percent_of_the_mean_size": 2.1, "mean_absolute_difference_in_changes_between_members_as_percent_of_their_mean_size": 9.8}, "HSE06 against r²SCAN+rVV10": {"on_each_member's_sign": {"agree": 3, "disagree": 0}, "on_each_pair's_order": {"agree": 2, "disagree": 0, "too_close_to_tell": 1}, "mean_difference": 1.83, "mean_absolute_difference_as_percent_of_the_mean_size": 5.3, "mean_absolute_difference_in_changes_between_members_as_percent_of_their_mean_size": 41.0}}}, {"quantity": "the polarisation that reverses by the tetragonal structure, in μC/cm²", "methods_and_checks": ["DFT, from structures that the learned potential PET-MAD proposed. Each semilocal functional has its own relaxations, and any other method is a single point on those of r²SCAN+rVV10. A film is a bulk cell, strained from its own composition's stress-free polar phase. The nearest checks against measurements follow, for r²SCAN+rVV10. The polarisation by the tetragonal route, against spontaneous ones inferred from Y-doped HfO2 films: 12% off on 3 values (mark 20%). This met our marks. That polarisation, against √3 times the remanent one of (111) HfO2 films with Ce, Y or Zr: 2.1 times as large on 5 values (mark 20%); the changes are 46% off; 2 of 2 go the right way. This missed our marks. A remanent value counts only the part of a film that is polar and switches."], "members": [{"member": "n = 0 (Hf16Zr16O64)", "r²SCAN+rVV10": 53.8, "r²SCAN": 52.0, "PBEsol": 54.5, "LDA": 56.6}, {"member": "n = 1 (Zr16Hf15CaO63)", "r²SCAN+rVV10": 48.9, "r²SCAN": 47.2, "PBEsol": 49.6, "LDA": 51.3}, {"member": "n = 2 (Hf15Zr15Ca2O62)", "note": "Its own record lists a doubt. In LDA, the reversed state of the route by the tetragonal structure relaxed to a structure nearer to the tetragonal phase.", "r²SCAN+rVV10": 41.8, "r²SCAN": 41.5, "PBEsol": 43.9}], "agreement": {"margin": 0.3, "all methods": {"on_each_member's_sign": {"agree": 3, "disagree": 0}, "on_each_pair's_order": {"agree": 3, "disagree": 0}}, "r²SCAN against r²SCAN+rVV10": {"on_each_member's_sign": {"agree": 3, "disagree": 0}, "on_each_pair's_order": {"agree": 3, "disagree": 0}, "mean_difference": -1.27, "mean_absolute_difference_as_percent_of_the_mean_size": 2.6, "mean_absolute_difference_in_changes_between_members_as_percent_of_their_mean_size": 12.5}, "PBEsol against r²SCAN+rVV10": {"on_each_member's_sign": {"agree": 3, "disagree": 0}, "on_each_pair's_order": {"agree": 3, "disagree": 0}, "mean_difference": 1.17, "mean_absolute_difference_as_percent_of_the_mean_size": 2.4, "mean_absolute_difference_in_changes_between_members_as_percent_of_their_mean_size": 11.7}, "LDA against r²SCAN+rVV10": {"on_each_member's_sign": {"agree": 2, "disagree": 0}, "on_each_pair's_order": {"agree": 1, "disagree": 0}, "mean_difference": 2.6, "mean_absolute_difference_in_changes_between_members_as_percent_of_their_mean_size": 8.2}}}, {"quantity": "the polarisation that reverses across the cation planes, in μC/cm²", "methods_and_checks": ["DFT, from structures that the learned potential PET-MAD proposed. Each semilocal functional has its own relaxations, and any other method is a single point on those of r²SCAN+rVV10. A film is a bulk cell, strained from its own composition's stress-free polar phase. The nearest checks against measurements follow, for r²SCAN+rVV10. The polarisation by the tetragonal route, against spontaneous ones inferred from Y-doped HfO2 films: 12% off on 3 values (mark 20%). This met our marks. That polarisation, against √3 times the remanent one of (111) HfO2 films with Ce, Y or Zr: 2.1 times as large on 5 values (mark 20%); the changes are 46% off; 2 of 2 go the right way. This missed our marks. A remanent value counts only the part of a film that is polar and switches."], "members": [{"member": "n = 0 (Hf16Zr16O64)", "r²SCAN+rVV10": 67.3, "r²SCAN": 68.5, "PBEsol": 66.9, "LDA": 66.8}, {"member": "n = 1 (Zr16Hf15CaO63)", "r²SCAN+rVV10": 66.0, "r²SCAN": 67.1, "PBEsol": 65.7, "LDA": 65.8}, {"member": "n = 2 (Hf15Zr15Ca2O62)", "r²SCAN+rVV10": 64.1, "r²SCAN": 65.0, "PBEsol": 63.9, "LDA": 64.3}], "agreement": {"margin": 0.3, "all methods": {"on_each_member's_sign": {"agree": 3, "disagree": 0}, "on_each_pair's_order": {"agree": 3, "disagree": 0}}, "r²SCAN against r²SCAN+rVV10": {"on_each_member's_sign": {"agree": 3, "disagree": 0}, "on_each_pair's_order": {"agree": 3, "disagree": 0}, "mean_difference": 1.07, "mean_absolute_difference_as_percent_of_the_mean_size": 1.6, "mean_absolute_difference_in_changes_between_members_as_percent_of_their_mean_size": 9.4}, "PBEsol against r²SCAN+rVV10": {"on_each_member's_sign": {"agree": 3, "disagree": 0}, "on_each_pair's_order": {"agree": 3, "disagree": 0}, "mean_difference": -0.3, "mean_absolute_difference_as_percent_of_the_mean_size": 0.5, "mean_absolute_difference_in_changes_between_members_as_percent_of_their_mean_size": 6.2}, "LDA against r²SCAN+rVV10": {"on_each_member's_sign": {"agree": 3, "disagree": 0}, "on_each_pair's_order": {"agree": 3, "disagree": 0}, "mean_difference": -0.167, "mean_absolute_difference_as_percent_of_the_mean_size": 0.5, "mean_absolute_difference_in_changes_between_members_as_percent_of_their_mean_size": 21.9}}}]}